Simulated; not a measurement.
{"formula": "YAg4Zn2", "space_group": "I4/mmm", "property": "relaxed structure and formation energy", "method": {"name": "r²SCAN", "program": "dft", "known_error": "On alloys and other crystals with few anions or none in our tests, it missed measured formation enthalpies by 0.05 eV per atom and volumes by 1.5% on average. Its competing phases and elements may have used any of our builds. Put on one zero, their energies agreed within 0.13 meV per atom in nine of ten, but about one magnetic run in fifty ended in another state."}, "notes": ["A learned potential took the relaxation's first steps, and DFT finished it. No distortion of lower symmetry was looked for, except any that an order of spins or orbitals brings, so the crystal may be unstable against one.", "The hull is built from a list of measured and predicted phases of these elements, in the same method. Most of those were relaxed by a learned potential and then loosely by DFT, which in a few left the potential's cell as it was.", "In our tests the cohesive energies of 22 transition metals missed by 0.4 eV per atom on average, and a compound carries its elements' errors in proportion.", "The states at the Fermi level are averaged over about 0.1 eV.", "The formation energy is relative to hcp Y (ferromagnetic in r²SCAN, unlike the real metal; the moments lower that metal by about 40 meV per Y atom), fcc Ag and hcp Zn.", "Our list of phases has no other structure of this formula, so none was compared."], "values": {"formation_energy_eV_per_atom": -0.18, "energy_above_hull_meV_per_atom": 46, "cohesive_energy_eV_per_atom": 2.83, "band_gap_eV": 0.0, "states_at_fermi_level_per_eV_per_atom": 0.48, "unenhanced_sommerfeld_coefficient_mJ_per_K2_per_mol_of_atoms": 1.14, "density_g_per_cm3": 8.55, "volume_Å3_per_atom": 18.07, "magnetic_order": "none", "dimensions_of_bonding": 3, "is_polar": false, "nearest_neighbours_Å": {"Zn–Zn": 2.62, "Ag–Ag": 2.73, "Y–Ag": 2.98}, "neighbours": {"Y": "12 Ag (4 at 2.98 and 8 at 3.26 Å)", "Ag": "4 Ag (2 at 2.73 and 2 at 2.82 Å), 4 Zn at 2.83 Å and 3 Y (1 at 2.98 and 2 at 3.26 Å)", "Zn": "2 Zn at 2.62 Å and 8 Ag at 2.83 Å"}, "shortest_distances_of_other_pairs_Å": {"Y–Zn": 3.71}, "lowest_mixture_of_other_formulas": [{"formula": "Y2Ag4Zn3", "space_group": "Fmmm", "share_of_atoms": 0.589, "formation_energy_eV_per_atom": -0.333, "structure_is_from": "Alexandria"}, {"formula": "Ag", "share_of_atoms": 0.298}, {"formula": "Y2Ag2Zn15", "space_group": "R-3m", "share_of_atoms": 0.113, "formation_energy_eV_per_atom": -0.268, "structure_is_from": "Alexandria"}], "energy_above_that_mixture_meV_per_atom": 46}, "structure": {"cell": {"a": 6.945, "c": 5.246}, "sites": [["Y", "2a", 0, 0, 0], ["Ag", "8h", 0.3032, 0.3032, 0], ["Zn", "4d", 0, 0.5, 0.25]], "relaxed_in": "r²SCAN", "before_relaxation": {"source": "a calculated one from the Alexandria database", "space_group": "I4/mmm", "cell": {"a": 7.021, "c": 5.312}, "sites": [["Y", "2a", 0, 0, 0], ["Ag", "8h", 0.303, 0.303, 0], ["Zn", "4d", 0, 0.5, 0.25]]}}, "notes_on_the_results": {"notes": ["No lower state came from starting with parallel or opposed spins."]}, "run_times": {"relaxation_and_ground_state": ["The learned potential PET-MAD, first guess at the structure, which DFT may not use (7 atoms): 20 s on 4 vCPUs (Intel Xeon).", "r²SCAN single point, 8 runs: from 7 s (7 atoms, 256 k-points, light settings) to 22 s (14 atoms, 128 k-points, spin-polarised, light settings) on 4 vCPUs (AMD EPYC), summing to 1.7 min.", "r²SCAN single point (14 atoms, 128 k-points, spin-polarised, light settings): 15 s on 16 vCPUs (AMD EPYC).", "r²SCAN relaxation (7 atoms, 7×7×7 k-mesh, 4 steps): 11 s on 4 vCPUs (AMD EPYC).", "r²SCAN single point with band energies (7 atoms, 320 k-points, bands at 216 k-points): 22 s on 4 vCPUs (AMD EPYC).", "Together these used 14 vCPU-minutes."]}}